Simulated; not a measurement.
{"formula": "Zr2Mo3Si4", "space_group": "P2_1/c", "property": "relaxed structure and formation energy", "method": {"name": "r²SCAN", "program": "dft", "known_error": "On alloys and other crystals with few anions or none in our tests, it missed measured formation enthalpies by 0.05 eV per atom and volumes by 1.5% on average. Its competing phases and elements may have used any of our builds. Put on one zero, their energies agreed within 0.13 meV per atom in nine of ten, but about one magnetic run in fifty ended in another state."}, "notes": ["A learned potential took the relaxation's first steps, and DFT finished it. No distortion of lower symmetry was looked for, except any that an order of spins or orbitals brings, so the crystal may be unstable against one.", "The hull is built from a list of measured and predicted phases of these elements, in the same method. Most of those were relaxed by a learned potential and then loosely by DFT, which in a few left the potential's cell as it was.", "In our tests the cohesive energies of 22 transition metals missed by 0.4 eV per atom on average, and a compound carries its elements' errors in proportion.", "The states at the Fermi level are averaged over about 0.1 eV.", "A label such as Mo1 counts that element's sites, in the structure's order.", "The formation energy is relative to ω-Zr (lower in r²SCAN than its usual form), bcc Mo and diamond Si."], "values": {"formation_energy_eV_per_atom": -0.719, "energy_above_hull_meV_per_atom": 9, "cohesive_energy_eV_per_atom": 5.94, "band_gap_eV": 0.0, "states_at_fermi_level_per_eV_per_atom": 0.6, "unenhanced_sommerfeld_coefficient_mJ_per_K2_per_mol_of_atoms": 1.42, "density_g_per_cm3": 6.88, "volume_Å3_per_atom": 15.62, "magnetic_order": "none", "dimensions_of_bonding": 3, "is_polar": false, "nearest_neighbours_Å": {"Si–Si": 2.46, "Mo–Si": 2.48, "Zr–Si": 2.72}, "neighbours": {"Zr": "7 Si at 2.72 to 2.95 Å, 8 Mo at 3.14 to 3.60 Å and 3 Zr (1 at 3.35 and 2 at 3.47 Å)", "Mo1": "6 Si (2 at 2.59, 2 at 2.63 and 2 at 2.65 Å), 4 Mo (2 at 2.96 and 2 at 2.99 Å) and 4 Zr (2 at 3.14 and 2 at 3.15 Å)", "Mo2": "6 Si at 2.48 to 2.58 Å, 2 Mo at 2.96 and 2.99 Å and 6 Zr at 3.15 to 3.60 Å [2 more Mo at 3.50 Å]", "Si1": "1 Si at 2.46 Å, 5 Mo at 2.52 to 2.63 Å and 3 Zr (1 at 2.72, 1 at 2.78 and 1 at 2.80 Å)", "Si2": "4 Mo at 2.48 to 2.65 Å, 1 Si at 2.50 Å and 4 Zr (1 at 2.72, 2 at 2.83 and 1 at 2.95 Å)"}, "lowest_mixture_of_other_formulas": [{"formula": "ZrMoSi", "space_group": "Pnma", "share_of_atoms": 0.667, "formation_energy_eV_per_atom": -0.762, "structure_is_from": "the Materials Project"}, {"formula": "MoSi2", "space_group": "I4/mmm", "share_of_atoms": 0.333, "formation_energy_eV_per_atom": -0.471, "structure_is_from": "the Materials Project"}], "energy_above_that_mixture_meV_per_atom": -54}, "structure": {"cell": {"a": 6.7, "b": 6.739, "c": 6.594, "beta": 109.19}, "sites": [["Zr", "4e", 0.3063, 0.1699, 0.4351], ["Mo", "2a", 0, 0, 0], ["Mo", "4e", 0.2563, 0.6636, 0.2503], ["Si", "4e", 0.0021, 0.6307, 0.8702], ["Si", "4e", 0.4162, 0.5428, 0.6381]], "relaxed_in": "r²SCAN", "before_relaxation": {"source": "a calculated one from the Alexandria database", "space_group": "P2_1/c", "cell": {"a": 6.719, "b": 6.773, "c": 6.623, "beta": 109.26}, "sites": [["Zr", "4e", 0.3077, 0.1693, 0.4366], ["Mo", "2a", 0, 0, 0], ["Mo", "4e", 0.2558, 0.663, 0.2501], ["Si", "4e", 0.0013, 0.6312, 0.8696], ["Si", "4e", 0.4159, 0.5429, 0.6389]]}}, "notes_on_the_results": {"notes": ["The crystal lies 9 meV per atom above another structure of this formula, one built by analogy with a form of Lu₂Mo₃Si₄, in space group Pnma. That structure has a formation energy of −0.729 eV per atom and 15.6 Å³ per atom, and is listed with 36 atoms in its primitive cell. On its own mesh of k-points, that structure's gap is zero in r²SCAN.", "The relaxed crystal is itself among the listed phases, one from Alexandria.", "No lower state came from starting with parallel or opposed spins."]}, "run_times": {"relaxation_and_ground_state": ["The learned potential PET-MAD, first guess at the structure, which DFT may not use (18 atoms): 11 s on 4 vCPUs (AMD EPYC).", "r²SCAN single point (18 atoms, 36 k-points, spin-polarised): 13 s on 4 vCPUs (Intel Xeon 6975P-C).", "r²SCAN single point, 12 runs: from 4 s (18 atoms, 126 k-points, light settings) to 34 s (18 atoms, 126 k-points, spin-polarised, light settings) on 16 vCPUs, summing to 3.3 min.", "r²SCAN relaxation (18 atoms, 150 k-points, 5 steps): 9 s on 16 vCPUs (AMD EPYC).", "r²SCAN single point with band energies (18 atoms, 150 k-points, bands at 246 k-points): 60 s on 4 vCPUs (Intel Xeon 6975P-C).", "Together these used 60 vCPU-minutes."]}}